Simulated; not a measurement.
{"formula": "Be2SnSiP4", "space_group": "I-4", "property": "surface energy and band edges", "of": {"face": "(0 0 1)", "terminations": ["half a plane of BeSn, with 2 P at 1.40 Å beneath it as cut", "half a plane of BeSn, with 2 P at 1.40 Å beneath it as cut"]}, "method": {"name": "r²SCAN on a slab, with HSE06 for the band edges that are marked so", "program": "dft", "known_error": "In our tests on ten faces, ionisation energies were on average 0.4 eV off in HSE06 and 0.8 in r²SCAN, and up to 1.1 and 1.7 too low (MgO), and seven faces' affinities 0.3 and 0.4 eV off on average, and up to 0.9 and 1.2; the surface energy is untested."}, "notes": ["The band edges are the crystal's own, and leave out the face's states in the gap, which either side may hold.", "The cut leaves half of one plane on each side, and a face that ends in a whole plane can have very different values.", "The cut breaks 7.2 Be–P (2.17 Å) and 7.2 Sn–P (2.49 Å) bonds per nm², for the two new faces together.", "The slab's two sides end in the same planes, but their atoms may lie differently, so its energy and stress are their means, and any pair of numbers has one for each.", "The slab is bare and stoichiometric. A learned potential (PET-OMat) chose its cut and starting positions, from which r²SCAN relaxed it, with its middle held. A reconstruction may have been missed.", "The values leave out spin–orbit coupling.", "The remaining notes are on the crystal's structure and ground state.", "The gap in r²SCAN is typically 20 to 30% too narrow, by our tests."], "caution": "Some of these results are doubtful; see the notes after them.", "structure": {"cell": {"a": 5.262, "c": 10.539}, "sites": [["Be", "2a", 0, 0, 0], ["Be", "2c", 0, 0.5, 0.25], ["Sn", "2b", 0, 0, 0.5], ["Si", "2d", 0, 0.5, 0.75], ["P", "8g", 0.2187, 0.2283, 0.1327]], "relaxed_in": "r²SCAN", "starting_structure": "a calculated one from the Open Quantum Materials Database", "slab": {"atoms": 64, "thickness_A": 21.1, "surface_cell": {"a": 5.26, "b": 10.52, "gamma": 90.0}}}, "values": {"mean_surface_energy_J_per_m2": 1.2, "ionisation_energy_eV": [5.02, 4.93], "electron_affinity_eV": [3.85, 3.76], "ionisation_energy_hse06_eV": [5.23, 5.15], "electron_affinity_hse06_eV": [3.6, 3.51], "empty_surface_states_below_conduction_bottom_eV": 0.49, "mean_tensile_surface_stress_averaged_over_directions_N_per_m": 1.9, "outer_atoms_move_out_from_slab_middle_A": [{"Be": -1.78, "Sn": 0.17}, {"Be": -1.02, "Sn": 0.26}]}, "ground_state": {"method": "r²SCAN", "program": "dft", "energy_above_hull_meV_per_atom": 18, "magnetic_order": "none"}, "notes_on_the_results": {"notes": ["Relaxing forms new P–P bonds of 2.27 Å.", "It moves Be atoms by up to 1.9 Å, so the values are of a face that has rearranged, and may no longer end as it was cut."]}, "run_times": {"this_property": ["The learned potential PET-OMat, first guess at the structure, which DFT may not use (8 atoms): 8 s on 4 vCPUs (Intel Xeon).", "The learned potential PET-OMat, screening and relaxations of candidate slabs, 3 runs (at most 128 atoms): from 71 s (1 face) to 7.4 min (14 faces) on 16 vCPUs, summing to 9.9 min.", "r²SCAN single point, 26 runs: from 10 s (24 atoms, 16 k-points, cell with vacuum) to 4.4 min (80 atoms, 54 k-points, cell with vacuum) on 16 vCPUs (AMD EPYC), summing to 26 min.", "r²SCAN single point, 6 runs: from 9 s (8 atoms, 80 k-points) to 26 s (24 atoms, 9 k-points, cell with vacuum) on 4 vCPUs (AMD EPYC), summing to 89 s.", "r²SCAN relaxation in a fixed cell, 10 runs (cell with vacuum): from 14 s (24 atoms, 9 k-points, 5 steps) to 2.8 min (80 atoms, 24 k-points, 7 steps) on 16 vCPUs (AMD EPYC), summing to 10 min.", "r²SCAN single point with band energies, 2 runs (cell with vacuum): 53 s (40 atoms, 25 k-points, bands at 20 k-points) and 1.9 min (64 atoms, 18 k-points, bands at 22 k-points) on 16 vCPUs (AMD EPYC).", "r²SCAN single point with band energies, 2 runs (8 atoms, bands at 1 k-point): 6 s (4×4×4 k-mesh) and 8 s (5×5×5 k-mesh) on 4 vCPUs (AMD EPYC).", "HSE06 single point with band energies (8 atoms, 5×5×5 k-mesh, bands at 2 k-points): 9 s on 16 vCPUs (AMD EPYC).", "HSE06 single point, 4 runs (cell with vacuum): from 1.8 min (24 atoms, 9 k-points) to 47 min (48 atoms, 12 k-points) on 16 vCPUs (AMD EPYC), summing to 74 min.", "Together these used 33 vCPU-hours.", "These runs were for 5 cuts of its faces together."]}}